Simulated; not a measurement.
{"formula": "LiCaRhH6", "space_group": "F-43m", "property": "effective masses", "method": {"name": "r²SCAN without spin–orbit coupling or phonons, as the bare bands' conductivity masses, averaged over each edge's carriers at 300 K", "program": "The DFT code and BoltzTraP2 26.3.1", "known_error": "We have no test on the edges of a gap that may lie between d levels, whose masses depend strongly on the functional."}, "notes": ["The distance to the next band is the least at one k-point, among the states within 0.1 eV of the edge.", "Coordinates of k are in the reciprocal axes of the conventional cell.", "The remaining notes are on the crystal's structure and ground state.", "The gap in r²SCAN is typically 20 to 30% too narrow, by our tests."], "values": {"electron_mass_mₑ": 0.51, "electron_density_of_states_mass_mₑ": 1.1, "effective_density_of_conduction_states_at_300_K_per_cm3": 2.8e+19, "conduction_bottom_at": "X", "distance_to_the_next_conduction_band_eV": 3.16, "hole_mass_mₑ": 1.8, "hole_density_of_states_mass_mₑ": 15, "effective_density_of_valence_states_at_300_K_per_cm3": 1.4e+21, "valence_top_at": "near k = (0.47, 0.47, 0)", "distance_to_the_next_valence_band_eV": 0.0}, "structure": {"cell": {"a": 6.978}, "sites": [["Li", "4a", 0, 0, 0], ["Ca", "4b", 0.5, 0.5, 0.5], ["Rh", "4c", 0.25, 0.25, 0.25], ["H", "24g", 0.0138, 0.25, 0.25]], "relaxed_in": "r²SCAN", "starting_structure": "a calculated one, made by putting other elements into a structure from the Materials Project or the Crystallography Open Database and relaxing it with the learned potential PET-OMat"}, "ground_state": {"method": "r²SCAN", "program": "dft", "energy_above_hull_meV_per_atom": 0, "magnetic_order": "none"}, "run_times": {"this_property": ["r²SCAN single point with band energies, 4 runs (9 atoms, 5×5×5 k-mesh): from 3 s (bands at 16 k-points) to 6 s (bands at 190 k-points) on 4 vCPUs (AMD EPYC), summing to 18 s.", "r²SCAN single point with band energies, 2 runs (9 atoms, 5×5×5 k-mesh, bands at 320 k-points): 5 to 9 s each on 16 vCPUs (Intel Xeon).", "BoltzTraP2, band interpolation and Boltzmann transport (9 atoms, 6 bands, 450 irreducible k-points): 28 s on 4 vCPUs (Intel Xeon).", "Together these used 6.8 vCPU-minutes."]}}